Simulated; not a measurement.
{"formula": "AgGeF5", "space_group": "C2/c", "property": "band gap under pressure", "method": {"name": "r²SCAN, from cells of slightly less and more volume with the shape and atoms relaxed, at 0 K", "program": "dft", "known_error": "In our tests of r²SCAN on nine mostly stiff crystals without moments, the gap's dE/d ln V was on average 1.0 eV from the measured one and its dE/dP 7 meV per GPa, though a soft crystal's error per GPa can be many times that."}, "notes": ["The remaining notes are on the crystal's structure and ground state.", "r²SCAN puts Cu's and Ag's filled d levels too high, so such a compound's gap is typically 1 to 2 eV too narrow, and can close."], "caution": "Some of these results are doubtful; see the notes after them.", "values": {"gap_slope_with_pressure_meV_per_GPa": -41.7, "gap_slope_with_log_volume_eV": 1.39, "least_direct_gap_slope_with_log_volume_eV": 0.68, "hydrostatic_bulk_modulus_GPa": 33.2}, "structure": {"cell": {"a": 8.559, "b": 9.719, "c": 6.117, "beta": 125.13}, "sites": [["Ag", "4e", 0, 0.1296, 0.25], ["Ge", "4c", 0.25, 0.25, 0], ["F", "4e", 0, 0.6821, 0.25], ["F", "8f", 0.1588, 0.0887, 0.0122], ["F", "8f", 0.2378, 0.3068, 0.2651]], "relaxed_in": "r²SCAN", "starting_structure": "a calculated one from the Alexandria database"}, "ground_state": {"method": "r²SCAN", "program": "dft", "energy_above_hull_meV_per_atom": 0, "band_gap_eV": 2.82, "magnetic_order": "none"}, "notes_on_the_results": {"notes": ["With 2% less and more volume (steps of 0.02 in ln V), and the shape and atoms relaxed, the pressure changes by +0.71 and −0.62 GPa, which is a bulk modulus of 33.2 GPa. Each 1% of volume changes a by 0.22%, b by 0.75% and c by 0.10%, and the angles too.", "The r²SCAN gap changes by −28 meV when squeezed and by +28 meV when stretched, so dE/d ln V is 1.39 eV and dE/dP is −41.7 meV per GPa.", "The least direct gap changes by −14 meV when squeezed and by +13 meV when stretched, so its dE/d ln V is 0.68 eV and its dE/dP is −20.4 meV per GPa.", "A slope of under 1 eV in the volume is within the method's error, so even its sign is unsure."]}, "run_times": {"this_property": ["r²SCAN relaxation in a fixed cell, 7 runs (14 atoms, 168 k-points): from 12 s (2 steps) to 21 s (4 steps) on 16 vCPUs (AMD EPYC), summing to 1.9 min.", "r²SCAN single point with band energies, 3 runs (14 atoms, 48 k-points): from 9 s to 10 s (both of those: bands at 46 k-points) on 4 vCPUs (AMD EPYC), summing to 29 s.", "Together these used 33 vCPU-minutes."]}}